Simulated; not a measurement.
{"film": "amorphous In–Ga–Zn oxide (In:Ga:Zn = 1:1:2)", "defect": "one added H", "series": "Added H atoms in amorphous In–Ga–Zn oxide (In:Ga:Zn = 1:1:2), from site to site", "method": "Plane-wave PAW DFT in our DFT code, at the one k-point (¼, ¼, ¼) and at the film's own fixed lattice. r²SCAN found the structures, with the middle of a smooth cutoff at 330 eV in the searches and then at 540 eV. HSE06, DD-PBE0 and HISS are single points at those structures, at 510 eV. DD-PBE0 has 1/ε∞ = 0.28 of exact exchange, by the film's calculated ε∞, and HISS is a double range-separated hybrid. An even number of electrons was relaxed without spin, and then tested for a lower magnetic state in r²SCAN, but in the hybrids only at saddles with a narrow gap. \"HSE06, relaxed\" is no single point, but has each structure converged again in HSE06. At each charge DFT relaxed starting structures about the site, and for a full shell that stayed there a learned potential proposed more. The lowest form at the site was taken, which needn't be the lowest in the cell. Where hops were searched, it then settled, step by step, into any lower minimum that it reaches with its electrons kept, either over less than 0.2 eV or, if that minimum is no hop away, by a way no higher than its lowest hop. Values are for the settled form unless they say otherwise. H was searched throughout one sphere, of radius 3.5 Å about an O, so its forms lie at different places. At +1 it's a hydroxyl. At −1 it was searched as H⁻ on metal, and separately as a hydroxyl beside two electrons that metals trap within 4.2 Å of the H, and a level takes the lower of those in each method unless it says otherwise. That second search mostly began by drawing two metals together as the O between them made way. It had no learned potential, hops or settling, so how fast its form arises is unknown, and charge 0 wasn't started from it. A hop moves an O or H by over 1.5 Å to another site, or changes what an H is bonded to. It keeps any trapped electrons at every minimum and saddle on its way, and in r²SCAN has a barrier back of at least 0.15 eV. Its barrier is r²SCAN's highest saddle over the start, with no zero-point energy or correction for images. Where it has several, those within 0.1 eV of that one were tested too, and some lower ones, as where its prefactor is large. Its rate adds the waiting time over any of them that lengthens the wait by a quarter or more in some method. An untested one may still be the slowest. A rate is along that one way, and counts no time in any minimum but the start. A hop's end may fall further. A single hop may be undone, so these aren't the activation energies of diffusion. Climbing-image nudged elastic bands (NEBs) ran towards the likeliest neighbouring minima. A saddle was sought at each hump, and any that converged was relaxed down both sides, until saddles, or NEBs with no hump, joined the two ends, or a few rounds had run. The lowest hops found are given, with each sort of end in turn. Rates are from harmonic transition-state theory with quantum modes and no thermal expansion, times Skodje and Truhlar's tunnelling factor for a parabolic barrier. A prefactor is one saddle's rate divided by exp(−barrier/kT), so it includes the zero-point energy, which the barrier leaves out. Every method's rate has r²SCAN's prefactor, in which any other mode within 15 cm⁻¹ of zero counts as 15. The modes are the whole cell's, at the lower cutoff. Structures and charges are r²SCAN's. In, Ga and Zn count as bonded to O within 2.65, 2.35 and 2.5 Å, and to H within 2.45, 2.2 and 2.25. A bond to O is broken or made if it passes that by 0.15 Å on both sides. Coordinates are in Å from the O, the vacant site, the H or the middle of two H.", "film's_making": "The film is modelled by 8 cubic, periodic and stoichiometric cells of 162 atoms, with no surface and no hydrogen of their own. A learned potential cooled each from a melt, at 30 K/ps from 1,900 to 700 K, at no pressure. Most compositions were cooled more slowly, but those like this one then tend to crystallise. r²SCAN relaxed the cells to zero pressure, though a cube keeps a shear stress of about 1 GPa, and aged them: it put a vacancy (neutral, and +2) or a proton at each O, or a hydride beside each metal atom, relaxed, undid that and relaxed again, and kept any form that was over 0.04 eV lower with no O–O or metal–metal bond. A wider search can still find lower ones. A sputtered or ALD film isn't made so, and its structure may differ.", "known_errors": "At 34 sites r²SCAN's search was repeated with twice the effort and another seed. Of their 50 lowest barriers, 37 stayed within 0.05 eV. The rest moved by a median of 24%, and three several-fold, mostly as the defect began in another form. At the full cutoff and with opposite finite differences, 12 hops' r²SCAN prefactors moved by 0.08 of a decade (root mean square; 20%), but the harmonic approximation itself wasn't tested. Converged again in cells eight times as large, in r²SCAN at the lower cutoff, 61 barriers moved by 0.10 eV (root mean square; 12% of their mean), and most where the defect rearranges the film widely. Nine more had saddles whose filled level lay over r²SCAN's conduction edge or within 0.3 eV of it, and at least four of those ionised. Even with their electrons kept at the defect, the nine fell by 25% on average (17% in HSE06 at those structures), and two by over 75%. At the same structures, 31 r²SCAN barriers differed in VASP by 0.05 eV (root mean square; 6%). Against the RPA at the same structures, 36 barriers of defects with H were on average 12% lower in r²SCAN, and 7 to 8% in HSE06 and DD-PBE0, while HISS's scattered by 12%. For 24 of bare vacancies, the root mean square difference was 5% in HSE06 and DD-PBE0, 10% in r²SCAN and 14% in HISS. ", "lab_check": "We found no measurement of single hops in a film, or of H⁻'s, so only H⁺'s long-range diffusion was tested. For H⁺ in crystalline In₂O₃, HSE06's diffusivity at 450 °C was 6 times the measured one, within our bar of 30 times, but its activation energy was 44% (0.21 eV) too high, which misses our bar of 25%. In amorphous InGaZnO₄, HSE06's diffusivity (a geometric mean of eight cells) was off from four measured ones by a factor of 12 (from the logarithms' root mean square), within the bar of 30, being about 12 times too low at 100 °C and 19 times too high at 400. Its activation energy was 54% (0.44 eV) over the slope through those four, which misses the bar of 25%, and the other methods' were 46 to 68% over. The search was widened after the first comparison, in which HSE06 had a factor of 14 and 61%. The four are from one study, by way of a later paper's figure, of films rich in H whose ratio we took to be 1:1:1, and don't lie on one line: deuterium's slope up to 200 °C is 0.89 eV, and H's from 300 °C is 1.29. In crystalline ZnO, where we set no bar as measured slopes disagree, HSE06's diffusivity at 300 °C was about 85 times two measured ones, which traps may lower. Models of films' anneals and transistors' drift that were built on like calculations have missed their tests against measurements.", "cell": {"atoms": "In18 Ga18 Zn36 O90", "side_Å": 12.79, "film's_density_g/cm³": 5.67}, "site": "cell 2, site 153, an O that was chosen at random, apart from its cell's others", "charges": [{"charge": "+1", "start": {"hydrogen_is": "a hydroxyl", "hydrogen": [{"nearest_O_Å": 0.971, "next_O_Å": 2.19, "between_those_O_Å": 3.15, "nearest_O's_metals": "In at 2.17 Å (5 O), Zn at 2.26 Å (6 O), In at 2.27 Å (5 O)", "Bader_charge_e": 0.56}]}, "search": "19 relaxations at neighbouring places, 28 NEBs and 39 saddles", "hops": [{"hop": "the proton moves to another O", "saddles_on_the_way": 2, "H_moves_Å": [3.06], "film's_change": {"furthest_move": "Zn by 1.40 Å", "move_over_0.5_Å": "2 Zn and 1 In", "bonds_broken": "1 In–O and 3 Zn–O", "bonds_made": "3 Zn–O"}, "saddle": {"its_unstable_mode_moves_most": "H", "hydrogen": [{"nearest_O_Å": 1.223, "next_O_Å": 1.25, "between_those_O_Å": 2.46, "nearest_O's_metals": "In at 2.16 Å (6 O), Zn at 2.21 Å (4 O), In at 2.22 Å (5 O)", "Bader_charge_e": 0.6}], "atoms_within_3.5_Å_of_the_moving_H_xyz": "H 0.00 0.00 0.00; O -0.12 -1.16 0.36; O 0.01 1.23 -0.21; Zn 0.86 -0.07 2.01; Zn -1.64 0.85 -1.25; Zn 0.97 1.90 -1.81; O -0.47 1.03 2.61; Ga -1.04 2.36 1.21; O -2.56 1.03 0.77; In -2.16 -2.03 0.20; O -2.16 -1.11 -1.73; O -0.46 0.86 -2.91; O 2.83 -1.35 0.02; In 1.23 -2.78 0.81; In -0.40 -1.22 -3.13; Ga 2.84 -0.69 -1.74; Zn -2.44 0.11 2.49; O 1.62 -1.71 2.58", "imaginary_wavenumber_cm⁻¹": 1033}, "end": {"hydrogen_is": "a hydroxyl", "hydrogen": [{"nearest_O_Å": 0.968, "next_O_Å": 2.41, "between_those_O_Å": 2.79, "nearest_O's_metals": "Zn at 2.03 Å (4 O), Zn at 2.03 Å (5 O), Ga at 2.11 Å (6 O)", "Bader_charge_e": 0.58}]}, "end_over_the_start_eV": {"r²SCAN": -0.05, "HSE06": -0.03, "DD-PBE0": -0.03, "HISS": -0.02, "HSE06, relaxed": -0.03}, "barrier_eV": {"r²SCAN": 0.47, "HSE06": 0.5, "DD-PBE0": 0.52, "HISS": 0.56, "HSE06, relaxed": 0.5}, "barrier's_range_across_methods": {"eV": 0.09, "percent_of_their_mean": 18}, "zero-point_change_eV": -0.13, "rates": {"100 °C": {"prefactor_THz": 250.0, "log10_of_the_rate_per_second": {"r²SCAN": 8.1, "HSE06": 7.7, "DD-PBE0": 7.4, "HISS": 6.8, "HSE06, relaxed": 7.6}, "range_in_decades": 1.3, "H's_rate_over_D's": 5.9}, "250 °C": {"prefactor_THz": 56.0, "log10_of_the_rate_per_second": {"r²SCAN": 9.3, "HSE06": 8.9, "DD-PBE0": 8.8, "HISS": 8.4, "HSE06, relaxed": 8.9}, "range_in_decades": 0.9, "H's_rate_over_D's": 3.4}, "400 °C": {"prefactor_THz": 27.0, "log10_of_the_rate_per_second": {"r²SCAN": 9.9, "HSE06": 9.7, "DD-PBE0": 9.6, "HISS": 9.2, "HSE06, relaxed": 9.7}, "range_in_decades": 0.7, "H's_rate_over_D's": 2.6}}}, {"hop": "the proton moves to another O", "saddles_on_the_way": 1, "at_the_highest": "H turns on its O", "H_moves_Å": [2.65], "film's_change": {"furthest_move": "In by 0.90 Å", "move_over_0.5_Å": "1 In, 2 O and 1 Zn", "bonds_broken": "1 In–O and 3 Zn–O", "bonds_made": "1 In–O and 2 Zn–O"}, "saddle": {"its_unstable_mode_moves_most": "H", "hydrogen": [{"nearest_O_Å": 0.962, "next_O_Å": 2.27, "between_those_O_Å": 2.64, "nearest_O's_metals": "In at 2.19 Å (6 O), Zn at 2.21 Å (5 O), In at 2.57 Å (6 O)", "Bader_charge_e": 0.51}], "atoms_within_3.5_Å_of_the_moving_H_xyz": "H 0.00 0.00 0.00; O 0.72 0.63 -0.09; O -1.56 0.86 -1.40; In -2.26 -0.41 0.20; In 2.08 -0.69 1.02; O -1.25 -2.17 0.27; Zn -0.47 2.45 -0.47; O -1.49 0.20 2.15; In 0.45 0.79 -2.64; O 1.82 -2.13 -0.42; In 0.04 -2.97 -1.32; O 2.49 0.21 -2.33; O 0.71 -1.94 2.79; O -0.30 -0.99 -3.32; Zn 1.78 2.38 1.84", "imaginary_wavenumber_cm⁻¹": 192}, "end": {"hydrogen_is": "a hydroxyl", "hydrogen": [{"nearest_O_Å": 0.995, "next_O_Å": 1.72, "between_those_O_Å": 2.69, "nearest_O's_metals": "Ga at 1.87 Å (4 O), Zn at 2.00 Å (4 O)", "Bader_charge_e": 0.6}]}, "end_over_the_start_eV": {"r²SCAN": 0.49, "HSE06": 0.53, "DD-PBE0": 0.54, "HISS": 0.58}, "barrier_eV": {"r²SCAN": 0.68, "HSE06": 0.73, "DD-PBE0": 0.74, "HISS": 0.79, "HSE06, relaxed": 0.72}, "barrier's_range_across_methods": {"eV": 0.12, "percent_of_their_mean": 16}, "zero-point_change_eV": -0.06, "rates": {"100 °C": {"prefactor_THz": 67.0, "log10_of_the_rate_per_second": {"r²SCAN": 4.7, "HSE06": 3.9, "DD-PBE0": 3.8, "HISS": 3.1, "HSE06, relaxed": 4.0}, "range_in_decades": 1.6, "H's_rate_over_D's": 1.3}, "250 °C": {"prefactor_THz": 58.0, "log10_of_the_rate_per_second": {"r²SCAN": 7.2, "HSE06": 6.7, "DD-PBE0": 6.6, "HISS": 6.1, "HSE06, relaxed": 6.8}, "range_in_decades": 1.1, "H's_rate_over_D's": 1.2}, "400 °C": {"prefactor_THz": 55.0, "log10_of_the_rate_per_second": {"r²SCAN": 8.7, "HSE06": 8.2, "DD-PBE0": 8.2, "HISS": 7.8, "HSE06, relaxed": 8.3}, "range_in_decades": 0.9, "H's_rate_over_D's": 1.2}}, "notes": ["At the end, relaxing in HSE06 led to another structure, with a move of 0.6 Å, so that has no value."]}, {"hop": "the proton moves to another O", "saddles_on_the_way": 1, "H_moves_Å": [1.87], "film's_change": {"furthest_move": "Zn by 0.53 Å", "move_over_0.5_Å": "2 Zn", "bonds_broken": "1 Zn–O", "bonds_made": "1 Zn–O"}, "saddle": {"its_unstable_mode_moves_most": "H", "hydrogen": [{"nearest_O_Å": 1.212, "next_O_Å": 1.26, "between_those_O_Å": 2.4, "nearest_O's_metals": "Zn at 2.06 Å (5 O), In at 2.13 Å (6 O), In at 2.17 Å (5 O)", "Bader_charge_e": 0.58}], "atoms_within_3.5_Å_of_the_moving_H_xyz": "H 0.00 0.00 0.00; O 0.57 -1.07 -0.04; O -0.40 1.04 0.61; In 1.06 -0.10 1.79; O 1.52 0.89 -1.78; In -2.49 0.45 0.89; In -0.97 -2.36 -0.83; In -0.51 1.43 -2.26; Zn 1.84 -1.14 -1.67; O -2.24 -1.56 0.76; O -2.37 1.52 -1.02; O -1.21 -0.41 -2.83; O 2.62 1.47 0.87; Zn -1.23 3.00 0.04", "imaginary_wavenumber_cm⁻¹": 1112}, "end": {"hydrogen_is": "a hydroxyl", "hydrogen": [{"nearest_O_Å": 0.99, "next_O_Å": 1.77, "between_those_O_Å": 2.74, "nearest_O's_metals": "In at 2.13 Å (6 O), In at 2.26 Å (6 O), Zn at 2.39 Å (4 O)", "Bader_charge_e": 0.59}]}, "end_over_the_start_eV": {"r²SCAN": 0.57, "HSE06": 0.59, "DD-PBE0": 0.6, "HISS": 0.65, "HSE06, relaxed": 0.59}, "barrier_eV": {"r²SCAN": 0.94, "HSE06": 0.95, "DD-PBE0": 0.96, "HISS": 0.99, "HSE06, relaxed": 0.94}, "barrier's_range_across_methods": {"eV": 0.05, "percent_of_their_mean": 5}, "zero-point_change_eV": -0.12, "rates": {"100 °C": {"prefactor_THz": 650.0, "log10_of_the_rate_per_second": {"r²SCAN": 2.1, "HSE06": 2.0, "DD-PBE0": 1.9, "HISS": 1.4, "HSE06, relaxed": 2.1}, "range_in_decades": 0.7, "H's_rate_over_D's": 5.7}, "250 °C": {"prefactor_THz": 150.0, "log10_of_the_rate_per_second": {"r²SCAN": 5.1, "HSE06": 5.1, "DD-PBE0": 5.0, "HISS": 4.6, "HSE06, relaxed": 5.1}, "range_in_decades": 0.5, "H's_rate_over_D's": 3.3}, "400 °C": {"prefactor_THz": 77.0, "log10_of_the_rate_per_second": {"r²SCAN": 6.9, "HSE06": 6.8, "DD-PBE0": 6.7, "HISS": 6.5, "HSE06, relaxed": 6.8}, "range_in_decades": 0.4, "H's_rate_over_D's": 2.5}}}]}, {"charge": "−1", "start": {"hydrogen_is": "H on metal", "hydrogen": [{"nearest_O_Å": 2.413, "its_metals": "In at 1.78 Å (5 O), In at 1.94 Å (5 O)", "Bader_charge_e": -0.44}]}, "search": "22 relaxations at neighbouring places, 12 NEBs and 22 saddles", "ionising": "It can give electrons to the conduction band, as it becomes a hydroxyl. In r²SCAN the lowest such way found has its top 0.91 eV over the start. That is only an upper bound, and has no rate, since the band lies well over its true edge at this k-point.", "hops": [{"hop": "H moves among the metals", "saddles_on_the_way": 1, "H_moves_Å": [1.71], "film's_change": {"furthest_move": "O by 1.90 Å", "move_over_0.5_Å": "4 O and 2 Zn", "bonds_broken": "2 In–O and 2 Zn–O", "bonds_made": "2 Zn–O"}, "saddle": {"its_unstable_mode_moves_most": "O", "hydrogen": [{"nearest_O_Å": 2.47, "its_metals": "In at 1.74 Å (4 O), In at 2.19 Å (5 O)", "Bader_charge_e": -0.4}], "moving_O's_metals": "Zn at 1.87 Å (4 O), In at 2.00 Å (5 O), Zn at 2.45 Å (5 O)", "atoms_within_3.5_Å_of_the_moving_O_xyz": "O 0.00 0.00 0.00; Zn -0.49 -1.32 1.23; In 0.43 1.95 -0.11; Zn -2.43 -0.04 -0.34; H 1.56 0.73 -2.08; O -1.59 0.15 -2.18; O -0.85 -2.71 -0.27; O -2.28 -0.74 1.61; In 2.05 -0.93 -1.82; O 0.63 2.40 1.94; In -1.42 -1.97 -2.20; O 0.77 -2.68 1.82; Ga 0.86 -3.38 0.03; O -1.52 3.13 -0.28", "imaginary_wavenumber_cm⁻¹": 151}, "end": {"hydrogen_is": "H on metal", "hydrogen": [{"nearest_O_Å": 2.667, "its_metals": "In at 1.80 Å (4 O), In at 2.03 Å (5 O)", "Bader_charge_e": -0.44}]}, "end_over_the_start_eV": {"r²SCAN": 0.2, "HSE06": 0.23, "DD-PBE0": 0.23, "HISS": 0.21, "HSE06, relaxed": 0.22}, "barrier_eV": {"r²SCAN": 0.72, "HSE06": 0.68, "DD-PBE0": 0.67, "HISS": 0.67, "HSE06, relaxed": 0.68}, "barrier's_range_across_methods": {"eV": 0.05, "percent_of_their_mean": 8}, "zero-point_change_eV": -0.02, "rates": {"100 °C": {"prefactor_THz": 76.0, "log10_of_the_rate_per_second": {"r²SCAN": 4.1, "HSE06": 4.7, "DD-PBE0": 4.8, "HISS": 4.8, "HSE06, relaxed": 4.8}, "range_in_decades": 0.7, "H's_rate_over_D's": 1.1}, "250 °C": {"prefactor_THz": 76.0, "log10_of_the_rate_per_second": {"r²SCAN": 6.9, "HSE06": 7.4, "DD-PBE0": 7.4, "HISS": 7.4, "HSE06, relaxed": 7.4}, "range_in_decades": 0.5, "H's_rate_over_D's": 1.1}, "400 °C": {"prefactor_THz": 76.0, "log10_of_the_rate_per_second": {"r²SCAN": 8.5, "HSE06": 8.8, "DD-PBE0": 8.9, "HISS": 8.8, "HSE06, relaxed": 8.8}, "range_in_decades": 0.4, "H's_rate_over_D's": 1.0}}}, {"hop": "H moves among the metals", "saddles_on_the_way": 1, "H_moves_Å": [3.47], "film's_change": {"furthest_move": "O by 0.80 Å", "move_over_0.5_Å": "2 O and 1 In", "bonds_broken": "1 In–O", "bonds_made": "1 In–O and 2 Zn–O"}, "saddle": {"its_unstable_mode_moves_most": "H", "hydrogen": [{"nearest_O_Å": 2.438, "its_metals": "Zn at 1.59 Å (4 O)", "Bader_charge_e": -0.4}], "atoms_within_3.5_Å_of_the_moving_H_xyz": "H 0.00 0.00 0.00; Zn 0.00 0.09 -1.59; O 0.60 2.00 1.26; O -1.92 -0.87 1.30; O 2.11 0.47 -1.49; Ga -2.66 -0.01 -0.13; O -1.99 -0.19 -1.81; O 0.35 -2.91 0.31; Ga -1.21 2.47 1.13; In 2.31 1.93 -0.07; In 1.89 -1.95 1.44; O 0.59 -1.63 -2.57; O 0.64 -1.02 2.97; O -2.62 1.84 0.16; O 0.12 1.60 -2.94; In 0.46 1.01 3.21; Zn 2.51 -1.28 -2.05; In -1.61 -2.93 0.97", "imaginary_wavenumber_cm⁻¹": 109}, "end": {"hydrogen_is": "H on metal", "hydrogen": [{"nearest_O_Å": 2.443, "its_metals": "Ga at 1.68 Å (4 O), Zn at 2.01 Å (4 O)", "Bader_charge_e": -0.48}]}, "end_over_the_start_eV": {"r²SCAN": 0.43, "HSE06": 0.55, "DD-PBE0": 0.59, "HISS": 0.76, "HSE06, relaxed": 0.55}, "barrier_eV": {"r²SCAN": 0.96, "HSE06": 1.05, "DD-PBE0": 1.08, "HISS": 1.23, "HSE06, relaxed": 1.05}, "barrier's_range_across_methods": {"eV": 0.27, "percent_of_their_mean": 25}, "zero-point_change_eV": -0.08, "rates": {"100 °C": {"prefactor_THz": 55.0, "log10_of_the_rate_per_second": {"HSE06": -0.5, "DD-PBE0": -0.9, "HISS": -2.9, "HSE06, relaxed": -0.4}, "range_in_decades": 2.5, "H's_rate_over_D's": 1.3}, "250 °C": {"prefactor_THz": 36.0, "log10_of_the_rate_per_second": {"HSE06": 3.4, "DD-PBE0": 3.1, "HISS": 1.7, "HSE06, relaxed": 3.5}, "range_in_decades": 1.8, "H's_rate_over_D's": 1.2}, "400 °C": {"prefactor_THz": 30.0, "log10_of_the_rate_per_second": {"HSE06": 5.6, "DD-PBE0": 5.4, "HISS": 4.2, "HSE06, relaxed": 5.6}, "range_in_decades": 1.4, "H's_rate_over_D's": 1.2}}, "notes": ["At the saddle, in r²SCAN, the highest filled level lies over the conduction edge or within 0.3 eV of it, so in a larger cell the band may take its electrons."]}]}], "note_on_the_runs": "A run of rough relaxations has up to four, with the time of all and the steps of the longest.", "run_times": ["rough r²SCAN relaxations of a search, in our DFT code, 11 runs (163 atoms): 110 to 514 s each on 8 vCPUs (AMD EPYC).", "rough r²SCAN bands, with their saddles and descents, in our DFT code, 40 runs (163 atoms): 92 to 3,109 s each on 8 vCPUs (AMD EPYC, Intel Xeon).", "r²SCAN saddle search and single point, in our DFT code, 6 runs (163 atoms): 191 to 476 s each on 8 vCPUs (AMD EPYC, Intel Xeon).", "single points in HSE06, DD-PBE0, HISS, with the search for lower states, in our DFT code, 10 runs (163 atoms): 35 to 118 s each on one H200.", "HSE06 saddle search and single point, in our DFT code, 5 runs (163 atoms): 27 to 46 s each on one H200.", "r²SCAN relaxation and single point, in our DFT code, 5 runs (163 atoms): 149 to 215 s each on 8 vCPUs (AMD EPYC).", "HSE06 relaxation and single point, in our DFT code, 5 runs (163 atoms): 19 to 29 s each on one H200.", "the whole cell's rough r²SCAN force constants, by finite differences, in our DFT code, 7 runs (163 atoms): 155 to 208 s each on one H200."]}